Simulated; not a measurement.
{"formula": "SrMgZnSi2", "space_group": "I-4m2", "property": "relaxed structure and formation energy", "method": {"name": "r²SCAN", "program": "dft", "known_error": "On alloys and other crystals with few anions or none in our tests, it missed measured formation enthalpies by 0.05 eV per atom and volumes by 1.5% on average. Its competing phases and elements may have used any of our builds. Put on one zero, their energies agreed within 0.13 meV per atom in nine of ten, but about one magnetic run in fifty ended in another state."}, "notes": ["A learned potential took the relaxation's first steps, and DFT finished it. No distortion of lower symmetry was looked for, except any that an order of spins or orbitals brings, so the crystal may be unstable against one.", "The hull is built from a list of measured and predicted phases of these elements, in the same method. Most of those were relaxed by a learned potential and then loosely by DFT, which in a few left the potential's cell as it was.", "The states at the Fermi level are averaged over about 0.1 eV.", "Our list of phases has no other structure of this formula, so none was compared."], "values": {"formation_energy_eV_per_atom": -0.359, "energy_above_hull_meV_per_atom": 25, "cohesive_energy_eV_per_atom": 3.22, "band_gap_eV": 0.0, "states_at_fermi_level_per_eV_per_atom": 0.18, "unenhanced_sommerfeld_coefficient_mJ_per_K2_per_mol_of_atoms": 0.42, "density_g_per_cm3": 3.75, "volume_Å3_per_atom": 20.65, "magnetic_order": "none", "dimensions_of_bonding": 3, "is_polar": false, "nearest_neighbours_Å": {"Si–Si": 2.41, "Mg–Si": 2.64, "Zn–Si": 2.64, "Sr–Si": 3.33}, "neighbours": {"Sr": "8 Si at 3.33 Å, 4 Mg at 3.46 Å and 4 Zn at 3.46 Å", "Mg": "4 Si at 2.64 Å, 4 Zn at 3.10 Å and 4 Sr at 3.46 Å", "Zn": "4 Si at 2.64 Å, 4 Mg at 3.10 Å and 4 Sr at 3.46 Å", "Si": "1 Si at 2.41 Å, 2 Mg at 2.64 Å, 2 Zn at 2.64 Å and 4 Sr at 3.33 Å"}, "lowest_mixture_of_other_formulas": [{"formula": "Sr3Zn2Si4", "space_group": "C2/m", "share_of_atoms": 0.45, "formation_energy_eV_per_atom": -0.518, "structure_is_from": "Alexandria"}, {"formula": "Mg2Si", "space_group": "Fm-3m", "share_of_atoms": 0.3, "formation_energy_eV_per_atom": -0.204, "structure_is_from": "the Materials Project"}, {"formula": "SrZn2Si2", "space_group": "I4/mmm", "share_of_atoms": 0.25, "formation_energy_eV_per_atom": -0.361, "structure_is_by_analogy": true}], "energy_above_that_mixture_meV_per_atom": 25}, "structure": {"cell": {"a": 4.391, "c": 10.713}, "sites": [["Sr", "2a", 0, 0, 0], ["Mg", "2c", 0, 0.5, 0.25], ["Zn", "2d", 0, 0.5, 0.75], ["Si", "4e", 0, 0, 0.3875]], "relaxed_in": "r²SCAN", "before_relaxation": {"source": "a calculated one from the Open Quantum Materials Database", "space_group": "I-4m2", "cell": {"a": 4.401, "c": 10.732}, "sites": [["Sr", "2a", 0, 0, 0], ["Mg", "2c", 0, 0.5, 0.25], ["Zn", "2d", 0, 0.5, 0.75], ["Si", "4e", 0, 0, 0.3875]]}}, "notes_on_the_results": {"notes": ["The formation energy is relative to fcc Sr (ferromagnetic in r²SCAN, unlike the real metal; the moments lower that metal by about 8 meV per Sr atom), hcp Mg, hcp Zn and diamond Si.", "No moments survive from a start with parallel spins.", "Its electrons could fill whole bands, but these overlap the next by at least 0.77 eV."]}, "run_times": {"relaxation_and_ground_state": ["The learned potential PET-MAD, first guess at the structure, which DFT may not use (5 atoms): 15 s on 4 vCPUs (AMD EPYC).", "r²SCAN single point, 4 runs (5 atoms): from 6 s (400 k-points, light settings) to 18 s (864 k-points) on 4 vCPUs (Intel Xeon), summing to 41 s.", "r²SCAN relaxation, 2 runs (5 atoms): 20 s (400 k-points, 5 steps) and 25 s (864 k-points, 3 steps) on 4 vCPUs (Intel Xeon).", "r²SCAN single point with band energies (5 atoms, 512 k-points, bands at 184 k-points): 15 s on 4 vCPUs (Intel Xeon).", "Together these used 7.7 vCPU-minutes."]}}